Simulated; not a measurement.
{"formula": "K6HBr3Cl2", "space_group": "C2/m", "property": "refractive index and optical absorption", "method": {"name": "r²SCAN+rVV10 by independent particles, moved to HSE06's gap, without excitons, local fields, phonons or spin–orbit coupling", "program": "dft", "known_error": "In our tests on 54 crystals with direct gaps over 1.2 eV, it missed the refractive index measured below the gap by 3% on average, while Abbe numbers were about a quarter too high, and absorption near the edge was often only half the measured."}, "notes": ["The onsets rest on HSE06's gap, which is too narrow in such halides, and leave out excitons, which lower a real edge and so take back part of that error. In our tests on five, that gap lay from 1.5 eV under the measured edge of absorption to 0.3 above it.", "The remaining notes are on the crystal's structure and ground state.", "The gap in r²SCAN+rVV10 is typically 20 to 30% too narrow, by our tests."], "values": {"refractive_index_at_long_wavelengths": 1.59, "electronic_permittivity": 2.53, "refractive_index_at_589_nm": 1.62, "birefringence_at_long_wavelengths": 0.003, "birefringence_at_589_nm": 0.003, "abbe_number": 35, "onset_of_direct_absorption_at_1_per_μm_eV": 5.18, "onset_above_band_gap_eV": 0.15, "onset_of_direct_absorption_at_10_per_μm_eV": 5.33, "direct_absorption_at_589_nm_per_μm": 0, "efficiency_of_an_ideal_solar_cell_0.5_μm_thick_by_direct_absorption_percent": 0.0}, "structure": {"cell": {"a": 7.735, "b": 13.389, "c": 7.749, "beta": 109.47}, "sites": [["K", "4i", 0.2441, 0, 0.7672], ["K", "8j", 0.2375, 0.1608, 0.2305], ["H", "2a", 0, 0, 0], ["Br", "2d", 0, 0.5, 0.5], ["Br", "4h", 0, 0.1703, 0.5], ["Cl", "4g", 0, 0.3339, 0]], "relaxed_in": "r²SCAN+rVV10", "starting_structure": "a calculated one from the Alexandria database"}, "ground_state": {"method": "r²SCAN+rVV10", "program": "dft", "energy_above_hull_meV_per_atom": 15, "magnetic_order": "none"}, "notes_on_the_results": {"notes": ["Every transition is moved up by 0.60 eV, which makes the least direct gap 5.18 eV, as in HSE06. The band gap in HSE06 is 5.03 eV, and without phonons nothing is absorbed between the two.", "The transition across r²SCAN+rVV10's least direct gap, at Γ, is forbidden or nearly so: its Kane energy 2|p|²/m is under 0.01 eV. The first transition at that point whose mean Kane energy is 1 eV or more lies 1.14 eV higher.", "The polarisations' onsets lie close together: their spread, from where one reaches 1 per μm to where all do, is 0.01 eV.", "Up to 12 eV, the mean ε₂, smoothed by 0.1 eV, has peaks of 0.93 at 5.5 eV, 1.1 at 6.1 eV, 3.2 at 8.6 eV and 3.9 at 11.2 eV."]}, "run_times": {"this_property": ["HSE06 single point with band energies (12 atoms, 20 k-points, bands at 3 k-points): 10 s on 16 vCPUs (AMD EPYC).", "r²SCAN+rVV10 single point with independent-particle optics (12 atoms, 60 k-points, 111 bands, k·p interpolation between the k-points): 94 s on 4 vCPUs (Intel Xeon).", "r²SCAN+rVV10 single point with independent-particle optics (12 atoms, 60 k-points, 1 k-point for the optics, 36 empty bands): 21 s on 4 vCPUs (AMD EPYC).", "Together these used 10 vCPU-minutes."]}}